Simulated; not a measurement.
{"formula": "Cs2SrI2Cl2", "space_group": "I4/mmm", "property": "spin–orbit splittings at the band edges", "method": {"name": "r²SCAN with spin–orbit coupling", "program": "dft", "known_error": "In our tests on 11 semiconductors with no atom heavier than tellurium, r²SCAN's split-off energies were typically 5% under the measured ones (in Carrier and Wei, arXiv:cond-mat/0403409), while its gaps are usually too narrow, and its spin splittings have had only one test against measurement (Sakano et al., arXiv:1205.3005)."}, "notes": ["The bands, and so the gap, were made self-consistent with spin–orbit coupling, with no atom moved.", "The crystal has an inversion, which with time reversal keeps every level twofold, so no band's spins are split.", "The remaining notes are on the crystal's structure and ground state.", "The gap of a halide in r²SCAN+rVV10 is typically 25 to 35% too narrow, by our tests.", "With spin–orbit coupling a gap in r²SCAN+rVV10 is usually too narrow, so it needn't be nearer the real one than the gap without."], "caution": "Some of these results are doubtful; see the notes after them.", "structure": {"cell": {"a": 5.622, "c": 19.114}, "sites": [["Cs", "4e", 0, 0, 0.3682], ["Sr", "2a", 0, 0, 0], ["I", "4e", 0, 0, 0.1696], ["Cl", "4c", 0, 0.5, 0]], "relaxed_in": "r²SCAN+rVV10", "starting_structure": "a calculated one, made by putting other elements into a structure from the Materials Project or the Crystallography Open Database and relaxing it with the learned potential PET-OMat"}, "values": {"r²SCAN_gap_without_the_coupling_eV": 4.9, "r²SCAN_gap_with_the_coupling_eV": 4.59, "valence_top_at": "Γ", "conduction_bottom_at": "Γ", "valence_spin_splitting_meV": 0, "valence_spin_splitting_coefficient_α_eV_Å": 0, "conduction_spin_splitting_meV": 0, "conduction_spin_splitting_coefficient_α_eV_Å": 0}, "ground_state": {"method": "r²SCAN+rVV10", "program": "dft", "energy_above_hull_meV_per_atom": 22, "magnetic_order": "none"}, "notes_on_the_results": {"notes": ["Without the coupling, the valence edge at Γ has three levels within 127 meV. With it, the second pair of levels there lies 92 meV lower than the first, and the third 310 meV lower. The closest fit to one threefold level has a split-off energy of 240 meV. That doesn't count as a value, since without the coupling another level lies only 168 meV beyond them, and may be among those pairs.", "Without the coupling, the conduction edge isn't a threefold level that lies clear of the other bands, so it gets no split-off energy."]}, "run_times": {"this_property": ["r²SCAN single point, 2 runs (7 atoms): 5 s (32 k-points) and 19 s (147 k-points) on 4 vCPUs (Intel Xeon).", "r²SCAN single point with band energies, 2 runs (7 atoms, 32 k-points): 8 s (bands at 3 k-points) and 24 s (bands at 49 k-points) on 4 vCPUs (Intel Xeon).", "r²SCAN+SOC single point with band energies (7 atoms, 32 k-points, with a search for the band edges over many further k-points): 14 s on 16 vCPUs (Intel Xeon).", "Together these used 7.5 vCPU-minutes."]}}